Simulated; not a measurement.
{"formula": "Sc2O3", "space_group": "Ia-3", "property": "a dopant's or impurity's charge states, levels and formation energy", "of": {"defect": "Ce on Sc's site", "site": ["Sc", "8a", 0, 0, 0]}, "series": ["Guests on Sc's site in Sc2O3 (Ia-3)", "Ce on Sc's site in different crystals"], "results": {"r²SCAN": {"method": {"name": "r²SCAN supercell at one k-point, searched from several starting structures in PBEsol, corrected for its size, and set against HSE06's band edges, with the energies of the states that are stable or nearly so from a larger supercell of 160 atoms", "program": "VASP 6.6.1 for the supercells and the alignment of the band edges, and our DFT code for the host's permittivities, gap in HSE06 and competing phases, with our own scripts for the search, the relaxations and the size correction", "known_error": "Levels of a 4f shell weren't checked against measurement. In r²SCAN, Eu's lay 1.1 and 2.9 eV nearer the valence band, in two crystals, than an empirical model of spectra puts them. Formation energies were checked only for 8 interstitial 3d metals in Si, and were 0.43 eV (16%) from measured ones on average, and mostly too low.", "formation_energies": "They are VASP's, all raised by 0.02 eV, which is our DFT code's difference from it on single points at a charge of +1, each with its own elements. That is because VASP's PAW files here are lighter."}, "values": {"host_band_gap_in_HSE06_eV": 5.69, "stable_charges": [1, 0], "transition_levels": [{"charges": "+1/0", "above_valence_band_eV": 3.53, "below_conduction_band_eV": 2.16}], "formation_energy_with_fermi_level_at_valence_band_top_eV": {"+1": -2.35, "0": 1.18}, "formation_energy_with_fermi_level_in_mid_gap_eV": 0.49, "growth_for_these_energies": {"favours_the_defect": "most", "chemical_potentials_from_elements_at_0_K_eV": {"Ce": 0.0, "Sc": -0.32}, "in_equilibrium_with": ["solid CeScO₃ from the Materials Project"]}, "unpaired_electrons": {"+1": 0, "0": 1}, "capture_of_a_carrier": {"charge_before": 0, "captures": "hole", "zero_phonon_line_eV": 3.53, "relaxation_energy_eV": 0.88, "mean_phonon_energy_meV": 72, "huang_rhys_factor": 12.2, "classical_barrier_to_nonradiative_capture_eV": 2.01, "emission_peak_if_radiative_eV": 2.66, "emission_width_at_300_K_eV": 0.63}}, "bader_charges": {"method": "Bader's partition of r²SCAN's density in our DFT code, on VASP's structures and spins, in units of e. They are usually much smaller than formal charges.", "by_the_cell's_charge": {"+1": {"guest": 2.35, "atom_that_it_replaces": 2.1, "nearest_neighbours": [{"element": "O", "count": 6, "mean_charge": -1.33, "in_the_perfect_crystal": -1.4}]}, "0": {"guest": 2.08, "atom_that_it_replaces": 2.1, "nearest_neighbours": [{"element": "O", "count": 6, "mean_charge": -1.38, "in_the_perfect_crystal": -1.4}]}}}, "second_code": {"method": "Our DFT code repeated the stable states in r²SCAN as single points on VASP's structures and spins, with its own PAW files and its own energies of the elements. It then searched each for a lower electronic state, with the spin free and the atoms held. The structures, the band edges, any change in a larger supercell and any hydrogen-like estimate are taken from the first calculation, so those aren't checked.", "levels_above_valence_band": {"(+1/0)": {"VASP_eV": 3.53, "dft_eV": 3.51, "difference_as_percent_of_the_gap": -0.3}}, "formation_energy_from_the_elements_in_mid_gap": {"VASP_eV": 0.79, "dft_eV": 0.81, "difference_as_percent": 2.9}, "search_by_charge": {"+1": "It found no state more than 0.05 eV lower.", "0": "It found no state more than 0.05 eV lower."}}, "g0w0": {"method": "Our DFT code ran G₀W₀ from r²SCAN, without spin–orbit coupling, on the host's own cell, with a k-mesh of 2×2×2, and on the defect's closed shells, with the supercell's 80 sites and one k-point. A closed shell's quasiparticle gives the level with the atoms held, and our own code corrects that for the cell's size, taking its charge as a point. VASP's energy of the relaxation that follows is added where an electron leaves, and subtracted where one arrives. A level that takes several electrons at once is the mean of its steps. These levels weren't converged in the cell's size or checked against measurements, and a d or f level can depend strongly on the functional from which G₀W₀ starts.", "host's_gap_eV": 6.34, "levels": {"(+1/0)": {"r²SCAN's_level_as_percent_of_HSE06's_gap": 62, "G₀W₀'s_level_above_its_valence_band_eV": 3.58, "as_percent_of_its_gap": 56, "steps": [{"from_charge": 1, "to_charge": 0, "G₀W₀'s_level_with_the_atoms_held_eV": 4.38, "r²SCAN's_relaxation_energy_eV": 0.78, "change_in_a_larger_supercell_eV": -0.02}]}}}}, "HSE06": {"method": {"name": "HSE06 supercell at one k-point, with the atoms relaxed from where r²SCAN left them after a search in PBEsol, and corrected for its size, with r²SCAN's changes of energy in a larger supercell of 160 atoms", "program": "Our DFT code, after the semilocal runs in VASP 6.6.1, with our own scripts for the search, the relaxations and the size correction", "known_error": "Levels of a 4f shell weren't checked against measurement. In r²SCAN, Eu's lay 1.1 and 2.9 eV nearer the valence band, in two crystals, than an empirical model of spectra puts them."}, "values": {"host_band_gap_eV": 5.71, "stable_charges": [1, 0], "transition_levels": [{"charges": "+1/0", "above_valence_band_eV": 3.34, "below_conduction_band_eV": 2.38}]}, "second_code": {"method": "For a random sample, VASP repeated this study in HSE06 with its own PAW files, from the same structures of r²SCAN's, which it relaxed. It shares the host's gap, the step from the supercell's k-point to the valence-band top, the permittivity and r²SCAN's changes in a larger supercell. It tried only the spins that r²SCAN had, and made no search for a lower state.", "levels_above_valence_band": {"(+1/0)": {"dft_eV": 3.33, "VASP_eV": 3.31, "difference_as_percent_of_the_gap": -0.5}}, "formation_energy_from_the_elements_in_mid_gap": {"dft_eV": 0.34, "VASP_eV": 0.33, "difference_as_percent": -0.9}}}, "DD-RSH-CAM": {"method": {"name": "DD-RSH-CAM supercell at one k-point, with the atoms relaxed from where r²SCAN left them after a search in PBEsol, and corrected for its size, with r²SCAN's changes of energy in a larger supercell of 160 atoms", "program": "Our DFT code, after the semilocal runs in VASP 6.6.1, with our own scripts for the search, the relaxations and the size correction", "known_error": "Levels of a 4f shell weren't checked against measurement. In r²SCAN, Eu's lay 1.1 and 2.9 eV nearer the valence band, in two crystals, than an empirical model of spectra puts them."}, "values": {"host_band_gap_eV": 7.28, "stable_charges": [1, 0], "transition_levels": [{"charges": "+1/0", "above_valence_band_eV": 4.24, "below_conduction_band_eV": 3.04}], "capture_of_a_carrier": {"charge_before": 0, "captures": "hole", "zero_phonon_line_eV": 4.24, "relaxation_energy_eV": 1.33, "mean_phonon_energy_meV": 73, "huang_rhys_factor": 18.2, "classical_barrier_to_nonradiative_capture_eV": 1.6, "emission_peak_if_radiative_eV": 2.91, "emission_width_at_300_K_eV": 0.78}}, "second_code": {"method": "For a random sample, VASP repeated this study in DD-RSH-CAM with its own PAW files, from the same structures of r²SCAN's, which it relaxed. It shares the host's gap, the step from the supercell's k-point to the valence-band top, the permittivity and r²SCAN's changes in a larger supercell. It tried only the spins that r²SCAN had, and made no search for a lower state.", "levels_above_valence_band": {"(+1/0)": {"dft_eV": 4.24, "VASP_eV": 4.21, "difference_as_percent_of_the_gap": -0.5}}}}}, "formation_energy_from_the_elements_in_mid_gap": {"about": "The guest comes from its element at 0 K, and any atom that it replaces returns to its own, so no compound limits their chemical potentials. The Fermi level is in the middle of HSE06's gap, and each method has its own lowest charge there. The elements have r²SCAN's structures and magnetic orders in each method, but for weak moments and moves worth under 0.05 eV, and any change that r²SCAN found in a larger supercell is added in each. Unless it's noted otherwise, the r²SCAN and rev-vdW-DF2 values are VASP's, shifted by our DFT code's difference from it on single points in r²SCAN. The HSE06 value comes from the same code and supercells as its levels, with no dispersion forces. The rev-vdW-DF2 value comes from single points in VASP on r²SCAN's structures and spins, at each charge within 0.5 eV of the lowest in r²SCAN. HSE06's and rev-vdW-DF2's formation energies haven't been checked against measurements. HSE06's value rests on elemental Ce and Sc, and a hybrid is poorly suited to a metal with partly filled d bands.", "r²SCAN": {"program": "VASP, shifted towards our DFT code", "charge": 1, "energy_eV": 0.81}, "HSE06": {"program": "our DFT code", "charge": 1, "energy_eV": 0.34, "by_charge_with_fermi_level_at_valence_band_top_eV": {"+1": -2.52, "0": 0.82}}, "rev-vdW-DF2": {"program": "VASP, shifted towards our DFT code", "charge": 1, "energy_eV": 0.97}, "agreement": {"on_the_sign": "they agree", "spread_eV": 0.63, "spread_as_percent_of_the_mean_size": 89}}, "explaining_quantities": {"about": "These are for the first supercell, and the charges that came out stable, except those whose energy is only an estimate. Each functional relaxes from the last one's structure, and stops once it's predicted to gain under 8 meV more (16 in r²SCAN, after its first step), so distances may be a few hundredths of an Å off its own minimum, or still the last one's. One k-point can split bonds that should be equal, by as much as 6% for a soft centre in a narrow gap, and so a splitting of that size doesn't show a real distortion. A guest's move off its site may be false too. Orbitals are Kohn–Sham ones at the supercell's one k-point, which misses the band edges, and count from that functional's own valence-band top with no correction for the cell's charge, so they aren't transition levels. The nearest atoms needn't all be bonded.", "host_band_edges_on_r²SCAN's_structure_with_the_mean_potentials_aligned": {"r²SCAN": {"valence_band_top_eV": 0.0, "conduction_band_bottom_eV": 4.45}, "HSE06": {"valence_band_top_eV": -0.68, "conduction_band_bottom_eV": 5.02}}, "host_static_permittivity_in_r²SCAN_principal_values": [15.6, 15.6, 15.6], "r²SCAN": {"moments_and_shares": "within VASP's atomic spheres", "nearest_atoms_of_the_replaced_atom_Å": {"O": [2.12, 2.12, 2.12, 2.12, 2.12, 2.12]}, "by_charge": {"+1": {"no_atom_moved_in_this_functional": true, "nearest_atoms_Å": {"O": [2.22, 2.22, 2.22, 2.22, 2.22, 2.22]}, "guest_off_its_site_Å": 0.0, "largest_move_of_a_host_atom_Å": 0.12, "the_cell's_moment_μB": 0, "highest_filled_orbital": {"eV": -0.11, "percent_on_the_guest": 0}, "lowest_empty_orbital": {"eV": 2.4, "percent_on_the_guest": 99}}, "0": {"nearest_atoms_Å": {"O": [2.31, 2.31, 2.31, 2.31, 2.31, 2.31]}, "guest_off_its_site_Å": 0.0, "largest_move_of_a_host_atom_Å": 0.21, "the_cell's_moment_μB": 1, "moment_on_the_guest_μB": 0.91, "highest_filled_orbital": {"eV": 3.95, "percent_on_the_guest": 96}, "lowest_empty_orbital": {"eV": 4.66, "percent_on_the_guest": 2}}}}, "HSE06": {"moments_and_shares": "Hirshfeld's and Voronoi's, in our DFT code", "nearest_atoms_of_the_replaced_atom_Å": {"O": [2.12, 2.12, 2.12, 2.12, 2.12, 2.12]}, "by_charge": {"+1": {"nearest_atoms_Å": {"O": [2.21, 2.21, 2.21, 2.21, 2.21, 2.21]}, "guest_off_its_site_Å": 0.0, "largest_move_of_a_host_atom_Å": 0.11, "the_cell's_moment_μB": 0, "highest_filled_orbital": {"eV": -0.12, "percent_on_the_guest": 0}, "lowest_empty_orbital": {"eV": 4.37, "percent_on_the_guest": 93}}, "0": {"nearest_atoms_Å": {"O": [2.32, 2.32, 2.32, 2.32, 2.33, 2.32]}, "guest_off_its_site_Å": 0.0, "largest_move_of_a_host_atom_Å": 0.23, "the_cell's_moment_μB": 1, "moment_on_the_guest_μB": 0.99, "highest_filled_orbital": {"eV": 2.98, "percent_on_the_guest": 96}, "lowest_empty_orbital": {"eV": 5.91, "percent_on_the_guest": 2}}}}, "DD-RSH-CAM": {"moments_and_shares": "Hirshfeld's and Voronoi's, in our DFT code", "nearest_atoms_of_the_replaced_atom_Å": {"O": [2.12, 2.12, 2.12, 2.12, 2.12, 2.12]}, "by_charge": {"+1": {"nearest_atoms_Å": {"O": [2.2, 2.2, 2.2, 2.2, 2.2, 2.2]}, "guest_off_its_site_Å": 0.0, "largest_move_of_a_host_atom_Å": 0.1, "the_cell's_moment_μB": 0, "highest_filled_orbital": {"eV": -0.12, "percent_on_the_guest": 0}, "lowest_empty_orbital": {"eV": 6.89, "percent_on_the_guest": 76}}, "0": {"nearest_atoms_Å": {"O": [2.32, 2.32, 2.32, 2.32, 2.32, 2.32]}, "guest_off_its_site_Å": 0.0, "largest_move_of_a_host_atom_Å": 0.22, "the_cell's_moment_μB": 1, "moment_on_the_guest_μB": 0.99, "highest_filled_orbital": {"eV": 2.04, "percent_on_the_guest": 96}, "lowest_empty_orbital": {"eV": 7.41, "percent_on_the_guest": 13}}}}}, "structure": {"host": {"relaxed_in": "r²SCAN", "relaxed_by": "our DFT code", "cell": {"a": 9.834}, "sites": [["Sc", "8a", 0, 0, 0], ["Sc", "24d", 0.2859, 0, 0.25], ["O", "48e", 0.0955, 0.1415, 0.6312]], "starting_structure": "a measured one from the Crystallography Open Database"}, "defect_in_r²SCAN": {"supercell_vectors_Å": [[0.0, 0.0, -9.834], [0.0, 9.834, 0.0], [9.834, 0.0, 0.0]], "the_16_nearest_atoms_from_the_guest_by_charge_Å": {"+1": [["O", 1.03, -1.45, -1.32], ["O", -1.32, 1.04, -1.45], ["O", -1.46, -1.32, 1.03], ["O", 1.46, 1.32, -1.03], ["O", -1.03, 1.46, 1.32], ["O", 1.32, -1.03, 1.46], ["Sc", 2.17, -0.02, -2.52], ["Sc", 2.53, -2.17, 0.02], ["Sc", 0.02, 2.53, -2.17], ["Sc", -0.02, -2.53, 2.17], ["Sc", -2.17, 0.02, 2.53], ["Sc", -2.53, 2.17, -0.02], ["Sc", -2.83, 0.01, -2.48], ["Sc", 0.01, -2.48, -2.83], ["Sc", -2.49, -2.83, 0.01], ["Sc", 2.49, 2.84, 0.0]], "0": [["O", 1.35, -1.1, 1.51], ["O", 1.51, 1.35, -1.1], ["O", 1.1, -1.51, -1.35], ["O", -1.1, 1.51, 1.35], ["O", -1.35, 1.1, -1.51], ["O", -1.51, -1.35, 1.1], ["Sc", 2.17, -0.03, -2.52], ["Sc", 2.52, -2.17, 0.03], ["Sc", 0.03, 2.52, -2.18], ["Sc", -2.18, 0.03, 2.52], ["Sc", -0.03, -2.52, 2.17], ["Sc", -2.52, 2.17, -0.03], ["Sc", 2.82, -0.03, 2.48], ["Sc", 2.48, 2.83, -0.03], ["Sc", -0.03, 2.48, 2.83], ["Sc", 0.03, -2.48, -2.83]]}}}, "notes": {"on all the methods": ["Charges from +1 to −1 were calculated, in a supercell of 80 atoms whose images lie 9.8 Å apart. There, at one mean-value k-point, away from Γ, VASP relaxed 45 defect structures with PBEsol, and then, with r²SCAN, the best at each charge that the defect held. A relaxation stops, often at its first step in the second functional, once it is predicted to gain under 4 meV more in the first or 8 meV in the second (16 after its first step), and that gain is counted. One that runs out of steps may have up to 50 meV left. The size correction (after Kumagai and Oba) uses a static permittivity of 15.6. Of the structures in PBEsol, 8 began from random distortions on the reported site, at charges of +1 and 0. Where PBEsol left other forms near the best there, the lowest few were relaxed in r²SCAN too. That stage found no clearly lower state that is counted. Each of two sites of Sc had its own search through the charges. The numbers here are for the site Sc1, on which the defect costs least in r²SCAN, to within 0.05 eV, at a charge of 0.", "The levels on the other site are only for information, and are from r²SCAN's energies in the first supercell, counted from HSE06's valence-band top. On Sc2 it costs 0.02 eV more in mid-gap, and has (+1/0) at 3.69 eV.", "Only the nearest neighbours are listed, so longer bonds may be left out.", "An element's sites are numbered in the order in which the structure lists them.", "Every value leaves out spin–orbit coupling, which in r²SCAN hardly changes the host's gap.", "The host was relaxed with its symmetry kept. On a coarser k-mesh that both codes took, VASP's gap with the supercell's PAW files differs from our DFT code's in HSE06 by −0.010 eV (−0.2%), and in DD-RSH-CAM by +0.015 eV (+0.2%).", "DD-RSH-CAM's share of exact exchange comes from the electronic permittivity in r²SCAN, and wasn't made self-consistent. Fitted to the screening in the random-phase approximation on r²SCAN's bands, its inverse range is 1.45 Å⁻¹.", "The search can still miss a lower structure. In 91 settled defects of a random sample, twelve further random starting structures at each charge that they held lowered the least energy at some Fermi level by over 0.1 eV in 11, in r²SCAN's first supercell. The median of those falls was 0.4 eV (17% of the gap), and the largest 1.9 eV. Counting unstable charges too, 27 of 424 states fell by over 0.1 eV. This record's values include no such further random structures.", "To scale any error here, 0.1 eV is 1.8% of this crystal's gap in HSE06. The tests and other runs of ours that the methods' notes cite mostly used earlier builds of the programs."], "on r²SCAN": ["Aligned by the mean electrostatic potential, HSE06's valence-band top lies 0.68 eV below r²SCAN's, and its conduction-band bottom 0.57 eV above r²SCAN's, whose gap is 4.45 eV with the supercell's settings. Unless it is said below, a deep level stays put while those edges move, so its depth changes by that edge's shift.", "With r²SCAN, VASP also relaxed the states that are stable or nearly so in a larger supercell, of 160 atoms whose images lie 13.9 Å apart, and corrected them likewise. That changed their energies by +0.04 eV at +1 and +0.02 eV at 0. The results include those changes, while the structures and the relaxation that follows a capture are the first cell's. Any other charge takes the change of the nearest one that was repeated. Counting from the valence-band top, the first cell alone gave (+1/0) at 3.55 eV.", "At a charge of +1, it has 6 O at 2.22 Å, where Sc had 6 O at 2.12 Å. At a charge of 0, with one unpaired electron and 92% of the atoms' spin on one Ce, it has 6 O at 2.31 Å, where Sc had 6 O at 2.12 Å.", "At a charge of 0 the defect can capture a hole from the valence-band top, which frees 3.53 eV. The atoms then move, by 1.1 amu^½ Å in mass-weighted distance, and give 0.88 eV to phonons, so the emission peaks at 2.66 eV. Of that relaxation, 0.32 eV is the correction for the cell's size, mostly for the ions' polarisation beyond it. The motion and its forces are only those within the cell. By the forces that set off that motion, the phonons' mean energy is 72 meV, and so the Huang–Rhys factor is 12. That makes the band 0.59 eV wide at half its height in the cold, and 0.63 eV at 300 K. The two states' parabolas cross 2.0 eV up, which is the classical barrier to capture without light. Any error in HSE06's gap passes into these energies. Stiff modes rule the phonons' mean energy, so the Huang–Rhys factor is a lower bound. This isn't the light of a transition within Ce's own d or f shells, which wasn't calculated. The hole is taken from its band's edge, though by this method it first traps itself in this crystal, by 0.43 eV, which would lower the zero-phonon line by as much. In our tests of an earlier version of this method in GaN, emission peaks were 0.15 to 0.9 eV too low, or 4 to 26% of its gap.", "Where Ce has a partly filled d or f shell, its levels are less sure, since r²SCAN misplaces such a shell. Spin–orbit coupling is left out, though it is strong in the f shell of Ce.", "O₂ is taken as no richer than at 1000 K and 1 bar, and all else is at 0 K. With the Fermi level less than 2.35 eV above the valence-band top its energy is below zero, so it would form until it had pushed the Fermi level back.", "HSE06 often makes so wide a gap too narrow, by a few tenths of an eV or, in the widest, by over 2 eV, so levels may lie further from one edge or both than is given, and one just inside the true gap may be missed. The edges' error also passes into the formation energies of charged states, and of those with a shallow or localised carrier.", "The chemical potentials rest on energies at 0 K in r²SCAN, by our DFT code, of the elements, the host and any competing phases, each relaxed within its symmetry and searched for lower magnetic states in small cells. Those phases were picked from lists of known and predicted crystals by earlier calculations and learned potentials' estimates, so one may have been missed. Unmeasured cells that seem to be only the host with a little of the guest weren't counted.", "The formation energy depends only on the difference between the two chemical potentials, and other pairs may give the same."], "on HSE06": ["Our DFT code then relaxed the perfect cell and two of the defect's structures in HSE06, on the same lattice. The perfect cell's atoms moved by up to 0.01 Å, which gained 0.01 eV, and the defect's structures were given the same moves beforehand. The valence-band top and the gap of 5.71 eV are HSE06's by our DFT code for the crystal's own cell, whose atoms were relaxed likewise, but on a k-mesh and with its symmetry kept. That widened the gap by 0.02 eV.", "At each structure's end our DFT code searched for a lower electronic state, with the net spin free. The atoms were held in that search, so it can miss a state that is lower only once they have moved. For the states that count it found none more than 0.03 eV lower.", "With r²SCAN, VASP also relaxed the states that are stable or nearly so in a larger supercell, of 160 atoms whose images lie 13.9 Å apart, and corrected them likewise. That changed their energies by +0.04 eV at +1 and +0.02 eV at 0. HSE06 wasn't run in that cell, and its energies at those charges are given the same changes. Any other charge takes the change of the nearest one that was repeated.", "No negative state was found to be stable in the gap.", "Counting from the valence-band top, the study from r²SCAN's energies, in HSE06's gap of 5.69 eV on r²SCAN's structure, has (+1/0) at 3.53 eV.", "At a charge of +1, it has 6 O at 2.21 Å, where Sc had 6 O at 2.12 Å. At a charge of 0, with one unpaired electron and 97% of the atoms' spin on one Ce, it has 6 O at 2.32 Å, where Sc had 6 O at 2.12 Å.", "The defect's own relaxation in HSE06 gained 0.01 eV at +1 and 0.01 eV at 0.", "Of that relaxation, 0.35 eV is the correction for the cell's size, mostly for the ions' polarisation beyond it. The motion and its forces are only those within the cell. By the forces that set off that motion, the phonons' mean energy is 72 meV, and so the Huang–Rhys factor is 18. That makes the band 0.71 eV wide at half its height in the cold, and 0.76 eV at 300 K. The two states' parabolas cross 0.83 eV up, which is the classical barrier to capture without light. Any error in HSE06's gap passes into these energies. Stiff modes rule the phonons' mean energy, so the Huang–Rhys factor is a lower bound. This isn't the light of a transition within Ce's own d or f shells, which wasn't calculated. This hybrid's light, as it's calculated here, wasn't checked against measurement.", "Where Ce has a partly filled d or f shell, its levels are less sure, since its starting structures and spins come from semilocal functionals, and a hybrid too can misplace such a shell. Spin–orbit coupling is left out, though it is strong in the f shell of Ce.", "HSE06 often makes so wide a gap too narrow, by a few tenths of an eV or, in the widest, by over 2 eV, so levels may lie further from one edge or both than is given, and one just inside the true gap may be missed."], "on DD-RSH-CAM": ["Our DFT code then relaxed the perfect cell and two of the defect's structures in DD-RSH-CAM, on the same lattice. The perfect cell's atoms moved by up to 0.01 Å, which gained 0.05 eV, and the defect's structures were given the same moves beforehand. The valence-band top and the gap of 7.28 eV are DD-RSH-CAM's by our DFT code for the crystal's own cell, whose atoms were relaxed likewise, but on a k-mesh and with its symmetry kept. That widened the gap by 0.05 eV. DD-RSH-CAM's share of exact exchange falls from 100% at short range to 24% at long range, which is the inverse of the crystal's electronic permittivity, and is half way between at 0.3 Å.", "At each structure's end our DFT code searched for a lower electronic state, with the net spin free. The atoms were held in that search, so it can miss a state that is lower only once they have moved. For the states that count it found none more than 0.03 eV lower.", "With r²SCAN, VASP also relaxed the states that are stable or nearly so in a larger supercell, of 160 atoms whose images lie 13.9 Å apart, and corrected them likewise. That changed their energies by +0.04 eV at +1 and +0.02 eV at 0. DD-RSH-CAM wasn't run in that cell, and its energies at those charges are given the same changes. Any other charge takes the change of the nearest one that was repeated.", "As the Fermi level rises through the gap, the defect's charge goes from +1 to 0. (+1/0) lies 4.24 eV above the valence-band top and 3.04 eV below the conduction-band bottom. No negative state was found to be stable in the gap.", "Counting from the valence-band top, the study from r²SCAN's energies, in HSE06's gap of 5.7 eV, has (+1/0) at 3.53 eV. That puts (+1/0) 2.16 eV below HSE06's conduction-band bottom.", "At a charge of +1, it has 6 O at 2.20 Å, where Sc had 6 O at 2.12 Å. At a charge of 0, with one unpaired electron and 97% of the atoms' spin on one Ce, it has 6 O at 2.32 Å, where Sc had 6 O at 2.12 Å.", "The defect's own relaxation in DD-RSH-CAM gained 0.02 eV at +1 and 0.01 eV at 0.", "At a charge of 0 the defect can capture a hole from the valence-band top, which frees 4.24 eV. The atoms then move, by 1.5 amu^½ Å in mass-weighted distance, and give 1.33 eV to phonons, so the emission peaks at 2.91 eV. Of that relaxation, 0.36 eV is the correction for the cell's size, mostly for the ions' polarisation beyond it. The motion and its forces are only those within the cell. By the forces that set off that motion, the phonons' mean energy is 73 meV, and so the Huang–Rhys factor is 18. That makes the band 0.73 eV wide at half its height in the cold, and 0.78 eV at 300 K. The two states' parabolas cross 1.6 eV up, which is the classical barrier to capture without light. Any error in DD-RSH-CAM's gap passes into these energies. Stiff modes rule the phonons' mean energy, so the Huang–Rhys factor is a lower bound. This isn't the light of a transition within Ce's own d or f shells, which wasn't calculated. This hybrid's light, as it's calculated here, wasn't checked against measurement.", "Where Ce has a partly filled d or f shell, its levels are less sure, since its starting structures and spins come from semilocal functionals, and a hybrid too can misplace such a shell. Spin–orbit coupling is left out, though it is strong in the f shell of Ce.", "In our tests on oxides of Zn, Cd or main-group metals, DD-RSH-CAM's gap was usually wider than the measured one, in nine of them by 0.7 eV on average. So this gap may be too wide, and levels may lie nearer one edge or both than is given."]}, "run_times": ["HSE06 single point, with a search for lower states, in our DFT code (80 atoms): 18 s on one H200.", "HSE06 relaxation, with a search for lower states, in our DFT code (80 atoms): 15 s on one H200.", "HSE06 band edges of the host in our DFT code (40 atoms): 44 s on 16 vCPUs (AMD EPYC).", "HSE06 relaxation of the host's own cell in our DFT code (40 atoms): 368 s on 8 vCPUs (Intel Xeon).", "HSE06 band edges of the host in our DFT code (40 atoms): 79 s on 8 vCPUs (AMD EPYC).", "HSE06 relaxation, with a search for lower states, in our DFT code, 2 runs (80 atoms): 2,022 to 2,594 s each on 8 vCPUs (Intel Xeon).", "DD-RSH-CAM single point, with a search for lower states, in our DFT code, 2 runs (80 atoms): 509 to 597 s each on 8 vCPUs (AMD EPYC, Intel Xeon).", "DD-RSH-CAM relaxation, with a search for lower states, in our DFT code, 3 runs (80 atoms): 453 to 8,140 s each on 8 vCPUs (AMD EPYC, Intel Xeon).", "DD-RSH-CAM band edges of the host in our DFT code, 2 runs (40 atoms): 67 to 193 s each on 16 vCPUs (AMD EPYC, Intel Xeon).", "DD-RSH-CAM relaxation of the host's own cell in our DFT code (40 atoms): 847 s on 8 vCPUs (Intel Xeon).", "HSE06 single point, with a search for lower states, in our DFT code (80 atoms): 332 s on 8 vCPUs (Intel Xeon).", "HSE06 single point of a reference in our DFT code, 2 runs (1 to 2 atoms): 25 to 34 s each on 8 vCPUs (AMD EPYC).", "r²SCAN single point, with a search for lower states, in our DFT code, 3 runs (80 atoms): 55 to 155 s each on 8 vCPUs (AMD EPYC, Intel Xeon).", "r²SCAN single point of a reference in our DFT code, 2 runs (1 to 2 atoms): 3 to 11 s each on 8 vCPUs (AMD EPYC).", "G₀W₀ of the host in our DFT code (40 atoms): 17 s on 16 vCPUs (AMD EPYC).", "G₀W₀ of a doped supercell in our DFT code (80 atoms): 210 s on 16 vCPUs (Intel Xeon)."]}